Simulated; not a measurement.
{"formula": "MnIrP", "space_group": "Pnma", "property": "Mössbauer parameters", "of": {"nucleus": "193Ir"}, "method": {"name": "r²SCAN", "program": "dft", "known_error": "These runs use the DFT code's usual PAW data, as the ground state did."}, "notes": ["The hyperfine field rests on the calculated magnetic order, leaves out its orbital and dipolar parts, which can be as large, and isn't given as a value. It has hardly been tested at this nucleus, and may be several times off.", "Spin–orbit coupling is left out, which can move the gradients at and beside Ir. In our tests it moved some heavy elements' by next to nothing, and Bi's in Bi₂Se₃ by over half.", "The gradients are those of the magnetic state, whose order, uneven filling of the orbitals or slight distortion can give a site a gradient or an asymmetry that the structure's symmetry forbids.", "The remaining notes are on the crystal's structure and ground state.", "r²SCAN can give a metal moments that are too large, or that the real one lacks, and can choose the wrong order.", "r²SCAN's large moments on Mn made several metals' volumes over 5% too large in our tests."], "structure": {"cell": {"a": 6.274, "b": 3.756, "c": 6.993}, "sites": [["Mn", "4c", 0.0287, 0.25, 0.1667], ["Ir", "4c", 0.1516, 0.25, 0.5643], ["P", "4c", 0.2639, 0.25, 0.8777]], "relaxed_in": "r²SCAN", "starting_structure": "a calculated one from the Open Quantum Materials Database"}, "values": {"sites": {"Ir": {"isomer_shift_mm_per_s": -0.45, "quadrupole_splitting_mm_per_s": -1.3, "Vzz_1e21_V_per_m2": -8.43, "asymmetry": 0.14, "Vzz_axis": "along c", "contact_hyperfine_field_T": null}}}, "ground_state": {"method": "r²SCAN", "program": "dft", "energy_above_hull_meV_per_atom": 15, "magnetic_order": "ferromagnetic"}, "notes_on_the_results": {"notes": ["The parameters are for atoms at rest. Velocities are for the γ ray of 73 keV. The splitting has the sign of eQVzz, for the ground level's tabulated quadrupole moment Q of +751 mb (Stone, IAEA, INDC(NDS)-0833, 2021).", "At Ir the calculation gives a contact hyperfine field of −58.9 T, counted as positive along the crystal's net spin moment.", "By Löwdin's projections in the DFT code, Ir's d orbitals hold 8.18 electrons, and dxy + dx²−y² − (dxz + dyz)/2 − dz² is +0.01, with z along the axis of Vzz. These counts move charge from anions to cations, so they compare only between sites with like neighbours, and to about 0.03 electron. A positive imbalance makes Vzz more positive, but uneven p orbitals, which aren't counted, often outweigh it.", "The isomer shift is against Ir metal, from the density at the nucleus by a straight line that is fitted to the measured shifts of 7 sites. So few sites make the known error itself unsure, and five of them are complex ions, which we calculated in salts of our own choice."]}, "run_times": {"this_property": ["r²SCAN single point with electric field gradients (12 atoms, 1,176 k-points, spin-polarised): 76 s on 16 vCPUs (Intel Xeon).", "r²SCAN single point with electric field gradients on a coarser k-mesh as a check (12 atoms, 540 k-points, spin-polarised): 89 s on 4 vCPUs (Intel Xeon).", "r²SCAN single point (12 atoms, 540 k-points, spin-polarised): 38 s on 16 vCPUs (AMD EPYC).", "Together these used 36 vCPU-minutes."]}}